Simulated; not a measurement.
{"formula": "Mg2MnSbO6", "space_group": "P1", "property": "infrared spectrum", "method": {"name": "r²SCAN+U (U = 1.7 eV on Mn), from the harmonic vibrations at Γ and the Born charges, with those charges from Berry phases, and with the electronic permittivity in HSE06", "program": "dft", "known_error": "In our tests of r²SCAN on 200 measured infrared and Raman lines of 41 crystals, half of the frequencies were within 1.6% and nine in ten within 7%, soft ones worst, but no intensity was compared with a measurement; none of those tests was on a magnet."}, "notes": ["In our tests HSE06's electronic permittivity was 5% below the measured one in MnO, and 7 to 25% below PBEsol+U's in four oxides.", "By symmetry, the optical modes are 27A, seen in both Raman and infrared spectra.", "Only a few kinds of bond are examined in naming a mode's motion, so it may also stretch others.", "The lines are at their harmonic, transverse frequencies. Stability away from Γ wasn't calculated. Intensities are areas, averaged over directions and for a mole of the formula as it's written. A relative one has the largest as 100. Only the main shares of the kinetic energy are given.", "The values leave out spin–orbit coupling.", "The remaining notes are on the crystal's structure and ground state.", "In our tests on oxides, the gap in r²SCAN with a U missed measured ones by 0.5 eV on average, and was about as often too wide as too narrow.", "r²SCAN+U can choose the wrong magnetic order, or give one to a crystal that really has none."], "caution": "Some of these results are doubtful; see the notes after them.", "structure": {"cell": {"a": 5.055, "b": 5.168, "c": 5.387, "alpha": 62.7, "beta": 89.8, "gamma": 61.85}, "sites": [["Mg", "1a", 0, 0, 0], ["Mg", "1a", 0.489, 0.0121, 0.4915], ["Mn", "1a", 0.2791, 0.4364, 0.8679], ["Sb", "1a", 0.7853, 0.427, 0.3775], ["O", "1a", 0.0717, 0.2542, 0.1622], ["O", "1a", 0.1757, 0.2538, 0.6681], ["O", "1a", 0.4016, 0.5271, 0.1578], ["O", "1a", 0.5609, 0.5343, 0.6638], ["O", "1a", 0.6958, 0.8909, 0.1874], ["O", "1a", 0.8801, 0.9565, 0.654]], "relaxed_in": "r²SCAN+U (U = 1.7 eV on Mn)", "starting_structure": "a calculated one from the Alexandria database"}, "values": {"infrared_active_lines": 27, "strongest_line_cm-1": 496, "its_intensity_km_per_mol": 1150, "total_intensity_km_per_mol": 7684, "highest_polar_longitudinal_frequency_cm-1": 771, "lines": [{"frequency_cm-1": 189, "symmetry": "A", "relative_intensity": 3, "raman_active": true, "kinetic_energy": "Mg 38%, O 24%, Mn 23%"}, {"frequency_cm-1": 223, "symmetry": "A", "relative_intensity": 21, "raman_active": true, "kinetic_energy": "Mn 46%, O 19%, Mg 19%"}, {"frequency_cm-1": 251, "symmetry": "A", "relative_intensity": 1, "raman_active": true, "kinetic_energy": "O 54%, Mg 29%"}, {"frequency_cm-1": 271, "symmetry": "A", "relative_intensity": 6, "raman_active": true, "kinetic_energy": "O 32%, Mn 26%, Sb 25%"}, {"frequency_cm-1": 286, "symmetry": "A", "relative_intensity": 45, "raman_active": true, "kinetic_energy": "O 50%, Mn 21%, Sb 19%"}, {"frequency_cm-1": 291, "symmetry": "A", "relative_intensity": 1, "raman_active": true, "kinetic_energy": "O 38%, Mg 35%, Sb 18%"}, {"frequency_cm-1": 294, "symmetry": "A", "relative_intensity": 13, "raman_active": true, "kinetic_energy": "O 58%, Mg 22%, Mn 18%"}, {"frequency_cm-1": 304, "symmetry": "A", "relative_intensity": 29, "raman_active": true, "kinetic_energy": "O 53%, Mg 30%"}, {"frequency_cm-1": 314, "symmetry": "A", "relative_intensity": 25, "raman_active": true, "kinetic_energy": "O 68%, Mg 20%"}, {"frequency_cm-1": 330, "symmetry": "A", "relative_intensity": 7, "raman_active": true, "kinetic_energy": "Mg 51%, O 32%"}, {"frequency_cm-1": 341, "symmetry": "A", "relative_intensity": 14, "raman_active": true, "kinetic_energy": "O 47%, Mg 42%"}, {"frequency_cm-1": 375, "symmetry": "A", "relative_intensity": 21, "raman_active": true, "kinetic_energy": "Mg 54%, O 33%"}, {"frequency_cm-1": 390, "symmetry": "A", "relative_intensity": 8, "raman_active": true, "kinetic_energy": "O 36%, Mg 33%, Mn 20%"}, {"frequency_cm-1": 396, "symmetry": "A", "relative_intensity": 9, "raman_active": true, "kinetic_energy": "Mg 53%, O 22%"}, {"frequency_cm-1": 419, "symmetry": "A", "relative_intensity": 18, "raman_active": true, "kinetic_energy": "O 69%, Mg 26%"}, {"frequency_cm-1": 437, "symmetry": "A", "relative_intensity": 28, "raman_active": true, "kinetic_energy": "O 77%"}, {"frequency_cm-1": 446, "symmetry": "A", "relative_intensity": 50, "raman_active": true, "kinetic_energy": "O 82%, Mg 17%"}, {"frequency_cm-1": 462, "symmetry": "A", "relative_intensity": 25, "raman_active": true, "kinetic_energy": "O 86%"}, {"frequency_cm-1": 496, "symmetry": "A", "relative_intensity": 100, "raman_active": true, "kinetic_energy": "O 79%, Mg 15%"}, {"frequency_cm-1": 499, "symmetry": "A", "relative_intensity": 82, "raman_active": true, "kinetic_energy": "O 82%"}, {"frequency_cm-1": 519, "symmetry": "A", "relative_intensity": 17, "raman_active": true, "kinetic_energy": "O 94%"}, {"frequency_cm-1": 533, "symmetry": "A", "relative_intensity": 4, "raman_active": true, "kinetic_energy": "O 96%"}, {"frequency_cm-1": 561, "symmetry": "A", "relative_intensity": 16, "raman_active": true, "kinetic_energy": "O 97%", "motion": "stretches Sb–O and Mn–O"}, {"frequency_cm-1": 604, "symmetry": "A", "relative_intensity": 67, "raman_active": true, "kinetic_energy": "O 94%", "motion": "stretches Sb–O"}, {"frequency_cm-1": 641, "symmetry": "A", "relative_intensity": 37, "raman_active": true, "kinetic_energy": "O 95%", "motion": "stretches Sb–O and Mn–O"}, {"frequency_cm-1": 663, "symmetry": "A", "relative_intensity": 19, "raman_active": true, "kinetic_energy": "O 94%", "motion": "stretches Sb–O"}, {"frequency_cm-1": 710, "symmetry": "A", "relative_intensity": 4, "raman_active": true, "kinetic_energy": "O 99%", "motion": "stretches Sb–O"}]}, "ground_state": {"method": "r²SCAN+U", "program": "dft", "energy_above_hull_meV_per_atom": 30, "magnetic_order": "antiferromagnetic"}, "notes_on_the_results": {"notes": ["The second strongest line, at 499 cm⁻¹, is 82% as strong as the strongest, so a small error could make them change places.", "The Born charges, as means over directions and each element's atoms, are 2.08 for Mg, 3.38 for Mn, 5.05 for Sb and −2.10 for O. A line's dipole needn't follow from the mean Born charges, since their principal values run from −3.34 to −1.34 for O.", "The remaining notes are on the crystal's structure and ground state.", "Learned potentials relaxed some other structures of this formula and put them higher, and DFT didn't calculate them, so one may still be lower."]}, "run_times": {"this_property": ["r²SCAN+U finite-difference Γ-point phonons with their ground state (20 atoms, 80 k-points, spin-polarised): 8.3 min on 16 vCPUs (AMD EPYC).", "r²SCAN+U single point with Berry-phase polarisation, 61 runs (20 atoms, 144 k-points, spin-polarised): 15 to 67 s each on 16 vCPUs, summing to 34 min.", "HSE06 single point (20 atoms, 24 k-points, spin-polarised): 4.5 min on 16 vCPUs (Intel Xeon).", "HSE06 DFPT permittivity and Born charges with their ground state (20 atoms, 24 k-points, spin-polarised): 11 min on 32 vCPUs (Intel Xeon).", "Together these used 18 vCPU-hours."]}}